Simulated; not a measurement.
{"formula": "YAgSnS3", "space_group": "C2/m", "property": "electric field gradients and quadrupole couplings", "method": {"name": "r²SCAN", "program": "dft", "known_error": "In our tests on 74 crystals, 83 quadrupole couplings of various elements lay typically 10% from the measured ones, and within 25% four times in five, though small ones can be far off."}, "notes": ["The gradients are for atoms at rest. Vzz is the tensor's principal value of largest size. A coupling is the size of eQVzz/h, for the isotope's tabulated quadrupole moment Q (Stone, IAEA, INDC(NDS)-0833, 2021). A site's number counts its element's sites in the structure's order.", "Spin–orbit coupling is left out, which can move the gradients at and beside Sn. In our tests it moved some heavy elements' by next to nothing, and Bi's in Bi₂Se₃ by over half.", "The remaining notes are on the crystal's structure and ground state.", "r²SCAN puts Cu's and Ag's filled d levels too high, so such a compound's gap is typically 0.6 to 1.1 eV too narrow, and can close."], "structure": {"cell": {"a": 17.248, "b": 3.907, "c": 8.325, "beta": 104.38}, "sites": [["Ag", "4i", 0.025, 0, 0.7153], ["Y", "4i", 0.3355, 0, 0.4106], ["Sn", "4i", 0.3675, 0, 0.9231], ["S", "2a", 0, 0, 0], ["S", "2d", 0, 0.5, 0.5], ["S", "4i", 0.1713, 0, 0.3559], ["S", "4i", 0.1827, 0, 0.8227]], "relaxed_in": "r²SCAN", "starting_structure": "a calculated one from the Open Quantum Materials Database"}, "values": {"sites": {"Ag": {"Vzz_1e21_V_per_m2": -5.92, "asymmetry": 0.21}, "Y": {"Vzz_1e21_V_per_m2": 1.07, "asymmetry": 0.27}, "Sn": {"Vzz_1e21_V_per_m2": 6.59, "asymmetry": 0.32}, "S1": {"Vzz_1e21_V_per_m2": 2.33, "asymmetry": 0.5, "Vzz_axis": "at 29° to its shortest bond (to Ag)", "isotope": "33S", "quadrupole_coupling_size_MHz": 3.91, "highest_NQR_line_MHz": 2.04}, "S2": {"Vzz_1e21_V_per_m2": -5.74, "asymmetry": 0.19, "Vzz_axis": "along a", "isotope": "33S", "quadrupole_coupling_size_MHz": 9.63, "highest_NQR_line_MHz": 4.84}, "S3": {"Vzz_1e21_V_per_m2": -3.62, "asymmetry": 0.19, "Vzz_axis": "along a (towards a neighbouring Y)", "isotope": "33S", "quadrupole_coupling_size_MHz": 6.07, "highest_NQR_line_MHz": 3.06}, "S4": {"Vzz_1e21_V_per_m2": 4.36, "asymmetry": 0.36, "Vzz_axis": "towards a neighbouring Ag", "isotope": "33S", "quadrupole_coupling_size_MHz": 7.32, "highest_NQR_line_MHz": 3.74}}}, "ground_state": {"method": "r²SCAN", "program": "dft", "energy_above_hull_meV_per_atom": 83, "magnetic_order": "none"}, "notes_on_the_results": {"notes": ["By Löwdin's projections, S2's p orbital along the axis of Vzz holds 1.68 electrons, and the two across it 1.64 each on average; S3's p orbital along the axis of Vzz holds 1.67 electrons, and the two across it 1.57 each on average; S4's p orbital along the axis of Vzz holds 1.56 electrons, and the two across it 1.61 each on average. These counts move charge from anions to cations, so they compare only between sites with like neighbours, and to about 0.03 electron. In our tests an imbalance of under 0.2 electron followed the gradient poorly."]}, "run_times": {"this_property": ["r²SCAN single point with electric field gradients (12 atoms, 160 k-points): 27 s on 4 vCPUs (Intel Xeon).", "r²SCAN single point (12 atoms, 160 k-points): 56 s on 4 vCPUs (Intel Xeon).", "Together these used 5.5 vCPU-minutes."]}}